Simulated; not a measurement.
{"material": "amorphous SiO₂/largely crystalline HfO₂ with an oxide layer of 75% Be and 25% Sc", "family": "dipole layers between amorphous silica and largely crystalline hafnia", "design": {"dopant": "Sc", "codopant": "Be", "share": 75}, "added_cations_1e14_per_cm2": {"Be": 5.44, "Sc": 1.81}, "method": "Learned potentials made this structure. NEP89 quenched the two films, and PET-MAD relaxed them, and then, with every mass set to 25 u, melted the middle of the stack at 5000 K, held it at 3200 K for 4.5 ps, cooled it to 1400 K in 9 ps and then to 100 K, and relaxed it. r²SCAN at 500 eV (PAW, Γ point, dipole correction) then relaxed it for up to 12 steps, towards 0.12 eV/Å. Atoms tagged 0 stayed where the potentials put them, and those tagged 2 moved as one body. The undoped stacks' and crystalline oxides' values were calculated beforehand in the DFT code, with the same PAW files. A threshold shift is the vacuum step of a blank, which is the same stack with a layer of HfO₂, less this stack's.", "check_against_measurements": "This method missed its check: for six elements, differences between mean shifts were 0.32 V off, where 0.25 was allowed and predicting no change gives 0.44. That supports a large change's direction, and not its size. The other quantities are unchecked. No measured shift was compared for Be. Measured with Sc alone, in other stacks: −0.05 V for a whole film of its oxide, with fixed charge taken out (Adachi et al., ECS Transactions 11(4), 157, 2007).", "limits": "There is no silicon channel, gate metal or fixed charge, and the layer was put at the interface by hand. The potentials have no explicit long-range electrostatics. PET-MAD's energies favour large dipoles more than r²SCAN's do, so it probably exaggerates differences between layers. The slab's free faces can set its gap. The melt's height is fixed by an assumed volume for each oxide, which the added thickness mostly repeats.", "note": "This is one small glass. Its step scatters from glass to glass by 0.6 to 1.2 V, depending on the layer, so only the mean of many is a prediction. A state's shares are as the DFT code divides it among the atoms, and another division would give other shares.", "zero_of_the_shifts": "The blank only adds HfO₂ to HfO₂, which should shift nothing, yet its vacuum step lies 0.26 ± 0.05 V from that of the stack with no layer, for an unknown cause. So the zero of these shifts is unsure by about that much, and those from the blank were mostly more negative than the measured ones.", "threshold_shift_of_all_cells_V": {"mean": 0.051, "standard_error": 0.065, "cells": 128, "mean_from_the_stack_with_no_layer": 0.316}, "r2SCAN": {"vacuum_step_hafnia_less_silica_eV": -2.686, "slab_gap_eV": 3.265, "highest_filled_state_shares": {"Si": 0.01, "O": 0.92, "Hf": 0.0, "Be": 0.06, "Sc": 0.0}, "lowest_empty_state_shares": {"Si": 0.0, "O": 0.4, "Hf": 0.6, "Be": 0.0, "Sc": 0.0}, "threshold_shift_V": 0.603, "largest_force_left_eV_per_angstrom": 0.074, "dopants": {"Be": {"effective_coordination_number": 2.98, "oxygen_bond_angstrom": 1.559, "share_of_its_oxygens_on_Si": 0.44, "share_of_its_oxygens_on_Hf": 0.56}, "Sc": {"effective_coordination_number": 4.77, "oxygen_bond_angstrom": 2.1, "share_of_its_oxygens_on_Si": 0.18, "share_of_its_oxygens_on_Hf": 1.0}}, "Si_O_Si_bridges": 40, "oxygens_on_one_Si": 16, "O_O_bonds": 0}, "structure_from_the_learned_potentials": {"cell_angstrom": [10.5, 10.5, 28.0], "elements": "Si Si Si O O Si O Si O O O O O Si O Si O Si O O O Si O O Si O O O O O Si Si Si O Si Si O Si O O O O Si O Si O O O O O Si Si O O O Si Si O O O Si O O Si O O O O O O O O Hf O O O Hf O O O O O O O O O O O Hf Hf O O O O Hf O Hf Hf Hf Hf Hf O O O O Hf O Hf O Hf Hf O O O O Hf O O Hf O Hf Hf Hf O O Hf Hf O Hf Hf O O O O Hf O O O O O O O O O Be O O Be Be O Be Be O O O O Sc O Sc Be O", "tags": "10000010011110101010001000001111110011000001101000111111111011110110100012221221221222211111122111212121121212221121112221122111221221211122122111111111111111111", "positions_angstrom": [[2.807, 10.302, 12.543], [4.351, 6.326, 8.902], [2.448, 8.462, 8.053], [2.838, 4.144, 6.213], [7.627, 9.33, 5.355], [5.653, 1.527, 7.802], [5.055, 0.863, 9.134], [7.677, 0.293, 6.049], [6.146, 0.677, 6.483], [3.384, 5.52, 15.905], [7.634, 8.943, 15.048], [3.856, 6.483, 10.413], [5.675, 5.907, 16.758], [7.079, 5.138, 6.155], [7.402, 9.659, 10.431], [1.261, 4.443, 6.463], [1.824, 4.31, 10.631], [0.442, 7.311, 6.404], [4.926, 9.044, 10.413], [1.574, 8.473, 6.669], [0.241, 3.421, 5.661], [9.214, 2.897, 5.978], [6.555, 4.859, 11.618], [8.537, 1.519, 5.319], [8.112, 7.9, 5.985], [5.745, 7.101, 8.743], [7.882, 7.853, 7.606], [10.353, 6.924, 7.854], [9.842, 3.619, 10.12], [9.485, 10.248, 12.016], [0.106, 7.5, 9.356], [8.963, 10.006, 10.508], [7.501, 6.18, 11.519], [0.177, 6.112, 10.148], [7.291, 6.694, 8.595], [4.309, 4.074, 6.891], [5.522, 2.756, 12.839], [4.414, 3.661, 13.628], [3.362, 9.729, 8.401], [4.557, 2.524, 7.204], [8.149, 4.062, 5.594], [8.451, 0.153, 7.467], [8.473, 1.536, 8.336], [9.662, 8.699, 9.884], [4.085, 10.274, 9.784], [7.405, 5.312, 7.747], [1.534, 8.278, 9.386], [3.285, 7.091, 7.967], [7.002, 2.208, 8.405], [9.685, 7.836, 5.551], [6.25, 8.987, 11.338], [6.892, 3.376, 12.198], [8.014, 6.452, 9.997], [1.338, 0.466, 12.878], [8.748, 5.914, 12.505], [10.245, 0.813, 12.993], [4.804, 6.092, 15.371], [9.185, 0.978, 9.744], [4.949, 7.549, 14.743], [4.376, 4.826, 8.326], [2.007, 4.877, 12.126], [6.608, 7.485, 11.85], [3.384, 4.213, 12.617], [0.527, 4.561, 9.663], [0.984, 4.418, 8.082], [3.266, 0.403, 11.058], [7.685, 3.502, 13.692], [9.368, 2.627, 7.576], [6.812, 0.847, 14.903], [7.318, 6.586, 5.421], [1.026, 5.926, 5.825], [5.529, 4.662, 5.966], [10.327, 0.979, 16.514], [3.821, 6.342, 20.859], [6.308, 1.096, 22.618], [3.821, 9.842, 20.86], [6.632, 2.766, 18.576], [6.351, 6.343, 20.661], [1.104, 6.338, 20.682], [2.131, 6.491, 12.308], [6.308, 4.594, 22.615], [3.509, 1.088, 22.679], [5.246, 1.043, 19.033], [8.748, 8.09, 22.681], [1.063, 4.589, 22.638], [6.308, 8.099, 22.611], [9.078, 2.835, 20.867], [7.555, 4.571, 18.694], [4.784, 9.758, 18.253], [1.224, 9.291, 18.498], [1.543, 0.464, 15.632], [4.962, 7.903, 19.06], [2.752, 2.597, 17.358], [6.35, 9.849, 20.657], [2.36, 6.34, 22.262], [5.375, 2.899, 16.978], [9.077, 4.551, 17.277], [5.646, 9.44, 14.525], [10.196, 1.087, 21.161], [6.472, 2.708, 15.222], [7.601, 9.84, 22.246], [0.28, 9.191, 16.67], [1.105, 9.84, 20.681], [8.383, 6.52, 17.429], [5.091, 4.631, 19.027], [2.36, 2.838, 22.261], [2.758, 8.693, 12.204], [10.193, 4.587, 21.164], [2.913, 10.22, 17.948], [7.601, 6.34, 22.248], [2.36, 9.84, 22.262], [9.078, 9.838, 20.865], [9.764, 8.618, 18.985], [0.349, 0.968, 18.612], [6.353, 2.838, 20.659], [1.175, 3.022, 18.553], [2.338, 4.791, 18.703], [7.984, 1.377, 19.03], [7.601, 2.837, 22.248], [3.508, 8.089, 22.678], [4.939, 4.592, 21.142], [9.532, 4.467, 13.585], [6.556, 6.435, 18.471], [1.105, 2.834, 20.679], [3.824, 2.841, 20.863], [8.179, 9.958, 18.884], [3.863, 4.304, 17.431], [10.266, 4.449, 18.973], [4.938, 8.093, 21.14], [4.941, 1.092, 21.141], [4.116, 2.659, 14.852], [1.064, 8.091, 22.639], [8.747, 4.587, 22.679], [0.033, 2.952, 16.859], [10.194, 8.09, 21.164], [7.041, 8.616, 17.988], [7.855, 2.994, 16.648], [6.029, 9.836, 12.661], [1.065, 1.091, 22.638], [8.751, 1.086, 22.68], [7.693, 2.484, 11.214], [9.078, 6.339, 20.869], [3.507, 4.591, 22.676], [1.353, 8.308, 14.43], [1.926, 7.773, 13.21], [4.913, 10.181, 16.324], [9.917, 2.32, 12.509], [9.23, 2.537, 11.003], [1.922, 6.203, 19.262], [9.573, 0.61, 14.537], [3.052, 7.332, 11.339], [8.104, 10.472, 15.162], [9.465, 5.113, 15.392], [0.914, 4.463, 13.204], [1.987, 7.564, 18.646], [8.605, 10.428, 16.881], [8.789, 8.25, 16.536], [3.735, 10.486, 13.899], [3.382, 1.062, 15.922], [1.208, 9.364, 15.402], [5.336, 4.841, 14.378]]}, "structure_after_r2SCAN": {"cell_angstrom": [10.5, 10.5, 28.0], "elements": "Si Si Si O O Si O Si O O O O O Si O Si O Si O O O Si O O Si O O O O O Si Si Si O Si Si O Si O O O O Si O Si O O O O O Si Si O O O Si Si O O O Si O O Si O O O O O O O O Hf O O O Hf O O O O O O O O O O O Hf Hf O O O O Hf O Hf Hf Hf Hf Hf O O O O Hf O Hf O Hf Hf O O O O Hf O O Hf O Hf Hf Hf O O Hf Hf O Hf Hf O O O O Hf O O O O O O O O O Be O O Be Be O Be Be O O O O Sc O Sc Be O", "tags": "10000010011110101010001000001111110011000001101000111111111011110110100012221221221222211111122111212121121212221121112221122111221221211122122111111111111111111", "positions_angstrom": [[2.737, 10.221, 12.474], [4.351, 6.326, 8.902], [2.448, 8.462, 8.053], [2.838, 4.144, 6.213], [7.627, 9.33, 5.355], [5.653, 1.527, 7.802], [5.061, 0.859, 9.141], [7.677, 0.293, 6.049], [6.146, 0.677, 6.483], [3.275, 5.36, 15.767], [7.561, 8.774, 14.928], [3.871, 6.449, 10.414], [5.539, 5.746, 16.664], [7.079, 5.138, 6.155], [7.372, 9.602, 10.35], [1.261, 4.443, 6.463], [1.808, 4.244, 10.576], [0.442, 7.311, 6.404], [4.889, 9.017, 10.4], [1.574, 8.473, 6.669], [0.241, 3.421, 5.661], [9.214, 2.897, 5.978], [6.55, 4.827, 11.607], [8.537, 1.519, 5.319], [8.112, 7.9, 5.985], [5.745, 7.101, 8.743], [7.882, 7.853, 7.606], [10.353, 6.924, 7.854], [9.814, 3.608, 10.128], [9.395, 10.169, 11.981], [0.115, 7.478, 9.35], [8.928, 9.964, 10.453], [7.496, 6.151, 11.512], [0.184, 6.092, 10.145], [7.291, 6.694, 8.595], [4.309, 4.074, 6.891], [5.538, 2.662, 12.803], [4.371, 3.541, 13.537], [3.362, 9.729, 8.401], [4.557, 2.524, 7.204], [8.149, 4.062, 5.594], [8.451, 0.153, 7.467], [8.473, 1.536, 8.336], [9.661, 8.675, 9.852], [4.082, 10.268, 9.77], [7.405, 5.312, 7.747], [1.54, 8.261, 9.389], [3.285, 7.091, 7.967], [7.002, 2.208, 8.405], [9.685, 7.836, 5.551], [6.234, 8.951, 11.287], [6.886, 3.335, 12.152], [8.012, 6.44, 9.998], [1.265, 0.362, 12.819], [8.744, 5.873, 12.5], [10.176, 0.719, 12.94], [4.697, 5.951, 15.264], [9.179, 0.957, 9.739], [4.859, 7.41, 14.644], [4.376, 4.826, 8.326], [2.009, 4.787, 12.07], [6.6, 7.462, 11.846], [3.414, 4.128, 12.478], [0.502, 4.537, 9.645], [0.984, 4.418, 8.082], [3.223, 0.373, 11.032], [7.686, 3.433, 13.643], [9.368, 2.627, 7.576], [6.745, 0.69, 14.833], [7.318, 6.586, 5.421], [1.026, 5.926, 5.825], [5.529, 4.662, 5.966], [10.228, 0.804, 16.423], [3.759, 6.126, 20.718], [6.246, 0.88, 22.477], [3.759, 9.626, 20.719], [6.569, 2.587, 18.429], [6.289, 6.127, 20.52], [1.042, 6.122, 20.541], [2.12, 6.396, 12.27], [6.246, 4.378, 22.474], [3.447, 0.872, 22.538], [5.173, 0.833, 18.896], [8.686, 7.874, 22.54], [1.001, 4.373, 22.497], [6.246, 7.883, 22.47], [9.016, 2.619, 20.726], [7.498, 4.384, 18.578], [4.697, 9.554, 18.118], [1.134, 9.092, 18.355], [1.45, 0.31, 15.548], [4.881, 7.694, 18.929], [2.703, 2.403, 17.243], [6.288, 9.633, 20.516], [2.298, 6.124, 22.12], [5.319, 2.726, 16.831], [9.032, 4.378, 17.163], [5.586, 9.294, 14.416], [10.134, 0.871, 21.02], [6.433, 2.555, 15.088], [7.539, 9.624, 22.105], [0.183, 9.026, 16.548], [1.043, 9.624, 20.54], [8.273, 6.327, 17.274], [5.025, 4.398, 18.893], [2.298, 2.622, 22.12], [2.687, 8.619, 12.133], [10.131, 4.371, 21.023], [2.829, 10.009, 17.827], [7.539, 6.124, 22.107], [2.298, 9.624, 22.121], [9.015, 9.622, 20.724], [9.666, 8.412, 18.838], [0.268, 0.776, 18.525], [6.291, 2.622, 20.518], [1.128, 2.825, 18.419], [2.281, 4.599, 18.563], [7.905, 1.179, 18.895], [7.539, 2.621, 22.106], [3.446, 7.874, 22.537], [4.877, 4.376, 21.001], [9.546, 4.374, 13.496], [6.483, 6.239, 18.34], [1.043, 2.618, 20.538], [3.762, 2.625, 20.722], [8.077, 9.758, 18.759], [3.796, 4.124, 17.276], [10.227, 4.272, 18.856], [4.876, 7.877, 20.999], [4.878, 0.876, 21.0], [4.015, 2.527, 14.728], [1.002, 7.875, 22.498], [8.685, 4.371, 22.538], [-0.025, 2.765, 16.757], [10.132, 7.874, 21.022], [6.95, 8.41, 17.86], [7.814, 2.825, 16.527], [6.009, 9.822, 12.599], [1.002, 0.875, 22.497], [8.688, 0.87, 22.539], [7.674, 2.44, 11.164], [9.016, 6.123, 20.728], [3.445, 4.375, 22.535], [1.222, 8.166, 14.324], [1.855, 7.683, 13.122], [4.848, 10.014, 16.212], [9.885, 2.239, 12.48], [9.211, 2.486, 10.963], [1.81, 5.991, 19.103], [9.488, 0.477, 14.464], [3.021, 7.265, 11.305], [8.028, 10.306, 15.076], [9.506, 4.97, 15.318], [0.944, 4.334, 13.162], [1.873, 7.36, 18.512], [8.51, 10.228, 16.764], [8.718, 8.062, 16.395], [3.664, 10.365, 13.835], [3.311, 0.895, 15.782], [1.099, 9.23, 15.281], [5.282, 4.712, 14.303]]}, "run_times": ["melt and quench of 2 cells with the learned potential PET-MAD, 64 runs (161 atoms): 1,920 to 4,810 s each on 4 vCPUs (AMD EPYC, Intel Xeon).", "r²SCAN relaxation, 128 runs (161 atoms): 111 to 1,269 s each on 16 vCPUs (AMD EPYC, Intel Xeon).", "HSE06 single point, 4 runs (161 atoms): 605 to 812 s each on 16 vCPUs (AMD EPYC, Intel Xeon)."]}